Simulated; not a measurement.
{"formula": "Mg2TcO4", "space_group": "Imm2", "property": "orbital make-up of the electronic states", "method": {"name": "r²SCAN, with Löwdin's projections of the states", "program": "our DFT code", "known_error": "In our tests on 61 crystals, our DFT code and VASP agreed within 0.05 eV on a centre and 1 point on a share nine times in ten, but another choice of orbitals often changes a share by 10 to 60% of itself, and typically moves a centre by 0.1 eV, or by 0.3 for an early metal's d and 0.7 for a metal's p."}, "notes": ["Our DFT code projects the states on free atoms' orbitals, made orthogonal by Löwdin's method, and our own script averages over energy, so counts and shares are approximate.", "A shell's centre is the mean energy of the middle 80% of its filled states, over all its element's atoms, and its marks are the means around their 10% and 90% points. Its count includes its share of the bonds, so a formally empty shell has one too.", "What a shell has below the lowest energy that is counted, as in the 2s bands of N, O and F, is left out, so its count can be short.", "Energies are from the valence-band top, and states are counted down to −12 eV. A shell may have gaps between its marks, so its centre is a mean and needn't be a level. Weight in a distant band can pull a mark far out, and the centre too.", "The shares of the highest filled and the lowest empty state are means over any states that are degenerate with them. Those within 0.3 eV can differ, since a flatter band nearby can outweigh that state.", "The rest of the states lies in shells that aren't named, such as most elements' outer s, or in no orbital, as between the atoms. Most metals' empty p shells aren't projected on, so their neighbours' counts and shares take in part of that weight.", "The remaining notes are on the crystal's structure and ground state.", "r²SCAN can choose the wrong magnetic order, or give one to a crystal that really has none."], "caution": "The crystal's structure or ground state is in some doubt; see the notes after the results.", "structure": {"cell": {"a": 5.771, "b": 6.042, "c": 8.735}, "sites": [["Mg", "2a", 0, 0, 0], ["Mg", "2b", 0, 0.5, 0.2304], ["Mg", "4d", 0, 0.2446, 0.6015], ["Tc", "4c", 0.2741, 0, 0.3567], ["O", "4c", 0.244, 0, 0.5845], ["O", "4c", 0.2707, 0, 0.1286], ["O", "4d", 0, 0.223, 0.3617], ["O", "4d", 0, 0.2449, 0.8476]], "relaxed_in": "r²SCAN", "starting_structure": "a calculated one from the Materials Project"}, "values": {"filled_shells": {"Tc 4d": {"electrons_per_atom": 4.8, "centre_eV": -3.69, "lower_mark_eV": -6.5, "upper_mark_eV": -0.4}, "O 2p": {"electrons_per_atom": 5.2, "centre_eV": -3.88, "lower_mark_eV": -6.1, "upper_mark_eV": -2.0}}, "shares_within_0.3_eV_of_the_valence_band_top_percent": {"Tc 4d": 58, "O 2p": 39, "the rest": 3}, "shares_within_0.3_eV_of_the_conduction_band_bottom_percent": {"Tc 4d": 77, "O 2p": 20, "the rest": 3}, "shares_of_the_highest_filled_state_percent": {"Tc 4d": 57, "O 2p": 41, "the rest": 2}, "shares_of_the_lowest_empty_state_percent": {"Tc 4d": 78, "O 2p": 16, "the rest": 5}}, "ground_state": {"method": "r²SCAN", "program": "our DFT code", "energy_above_hull_meV_per_atom": 0, "magnetic_order": "antiferromagnetic"}, "notes_on_the_results": {"notes": ["The remaining notes are on the crystal's structure and ground state.", "The crystal's relaxation began in space group Imma with 14 atoms in the primitive cell, and didn't keep that symmetry.", "Without a U, the gap in r²SCAN of a compound with moments on an open d shell can be several times too narrow."]}, "run_times": {"this_property": ["Our DFT code, r²SCAN single point with density of states (28 atoms, 48 k-points, 567-point k-mesh for the density of states, spin-polarised): 4.0 min on 16 vCPUs (Intel Xeon)."]}}